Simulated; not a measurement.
{"material": "amorphous Hf₇₆La₁₉Si₅ oxide", "nominal_atomic_percent": {"Hf": 26.16, "La": 6.54, "O": 65.58, "Si": 1.72}, "how_its_cells_were_made": "The learned potential PET-MAD-S 1.6 cooled 6 melts of about 99 atoms (starting temperature 4100 to 4500 K) at 91 to 99 K/ps, with its pressure corrected to DFT's, to 45% of their starting temperature, and then to 300 K in a few ps. VASP, in r²SCAN+rVV10 without spin, then relaxed each glass's atoms and volume at 0 K. Springs kept the hot anions from pairing. So fast a quench leaves more disorder than a real glass has, and the composition may really crystallise or unmix.", "cell": "Number 1 of 6. One cell's values scatter about the glass's.", "atoms_in_the_cell": {"Hf": 26, "La": 6, "O": 65, "Si": 2}, "structure": {"method": "A learned potential's quench, last relaxed in r²SCAN+rVV10 by our DFT code.", "cubic_cell_side_angstrom": 10.786, "positions_angstrom": {"Hf": [[5.72, 1.78, 4.07], [1.77, 6.03, 9.29], [6.82, 7.84, 0.6], [3.51, 5.54, 1.18], [1.71, 8.54, 7.11], [0.61, 4.16, 2.83], [7.81, 4.08, 2.99], [2.31, 0.41, 8.88], [4.28, 1.83, 0.46], [2.54, 1.43, 4.95], [7.46, 7.36, 7.82], [0.38, 8.56, 0.33], [0.09, 10.3, 4.97], [8.11, 2.64, 10.73], [3.77, 8.63, 10.32], [9.71, 10.65, 8.6], [9.2, 5.73, 0.26], [3.51, 3.26, 7.67], [3.97, 4.4, 4.4], [4.34, 9.65, 5.97], [5.31, 9.84, 2.62], [4.27, 6.39, 7.1], [6.3, 7.3, 4.54], [7.78, 10.35, 5.83], [0.95, 2.95, 10.4], [7.43, 2.94, 7.14]], "La": [[9.6, 7.25, 3.62], [6.29, 0.01, 9.04], [2.35, 7.97, 3.65], [8.62, 0.02, 2.02], [10.71, 5.18, 6.47], [5.89, 4.72, 9.8]], "O": [[0.07, 6.59, 10.33], [8.54, 0.81, 10.17], [0.41, 1.29, 9.41], [9.43, 3.13, 6.52], [8.81, 6.31, 6.91], [7.19, 2.82, 5.06], [3.32, 5.83, 3.08], [4.21, 0.3, 4.34], [2.24, 3.23, 3.8], [2.6, 1.56, 7.06], [9.66, 5.12, 2.18], [5.62, 8.02, 6.62], [1.63, 4.5, 1.0], [0.15, 2.26, 1.8], [6.11, 2.14, 10.39], [6.82, 10.76, 3.86], [2.2, 10.14, 5.51], [7.59, 5.83, 3.91], [0.67, 7.84, 2.18], [0.82, 6.85, 7.75], [9.05, 0.95, 4.68], [2.55, 7.0, 0.18], [7.79, 8.39, 5.27], [5.05, 1.13, 2.15], [3.67, 5.05, 8.82], [3.05, 4.76, 6.31], [4.27, 2.59, 5.33], [0.15, 10.47, 1.22], [4.1, 0.05, 10.1], [7.85, 3.67, 8.94], [0.65, 5.63, 4.21], [5.88, 0.05, 6.45], [9.88, 3.75, 10.59], [5.44, 2.99, 7.76], [2.25, 1.38, 0.86], [0.51, 1.69, 5.4], [7.49, 4.59, 0.94], [9.73, 3.44, 4.0], [1.9, 9.44, 10.13], [0.51, 8.3, 5.37], [0.83, 10.14, 7.91], [6.08, 5.86, 7.79], [3.13, 7.48, 8.53], [9.68, 10.23, 6.54], [2.97, 2.38, 9.48], [1.47, 0.4, 3.33], [6.67, 9.87, 0.97], [3.84, 9.01, 1.54], [9.78, 9.17, 9.85], [3.45, 9.82, 7.8], [5.17, 6.55, 0.57], [7.84, 9.37, 7.94], [8.79, 7.54, 1.22], [1.14, 4.2, 8.74], [5.11, 5.82, 5.23], [6.47, 8.0, 2.62], [4.26, 3.82, 0.67], [5.59, 3.72, 3.27], [4.71, 8.63, 4.19], [7.97, 1.12, 7.52], [5.72, 8.53, 9.69], [9.71, 9.56, 3.59], [3.15, 7.72, 5.94], [7.93, 2.25, 1.99], [7.73, 6.65, 9.8]], "Si": [[1.04, 0.88, 1.84], [9.79, 2.3, 5.17]]}}, "density": {"method": "The volume that VASP's r²SCAN+rVV10 gave after the learned potential's quench.", "known_error": "It was 4% from the measured density (root mean square) in 45 oxide glasses and dense films.", "g_per_cm3": 8.7}, "thermal_conductivity": {"method": "Calculated by the harmonic theory of Allen and Feldman, in r²SCAN+rVV10 without spin, by our plane-wave PAW DFT code. That relaxed the cell's atoms again at its volume, to 0.003 eV/Å, and found its force constants by perturbation theory, at 500 eV and Γ. They were interpolated to 4×4×4 wavevectors, with the long-ranged forces of the Born charges. A mode's diffusivity sums its couplings to the others by the heat flux, and we gave that sum's delta function a Gaussian's standard deviation of 1.1 meV, which is four spacings of the lower half of the modes. The modes have Bose–Einstein statistics, and the structure is frozen at every temperature. Anharmonicity, the long free paths of sound waves, any electrons' heat and a film's interfaces are left out.", "known_error": "It usually reads low, and it failed its check on films. For about 55 bulk oxide glasses at room temperature, it gave a median 0.8 of the measured value, and 0.65 to 1.1 for eight in ten. About a quarter of those were measured as diffusivities, which we multiplied by our own heat capacities. For 19 oxide and nitride films the median was 0.8 too, but that range was 0.5 to 1.6, and it predicted the changes between one laboratory's films no better than assuming none. In–Zn and In–Ga–Zn oxides read 0.45 to 0.75, and no oxide of Hf or Zr could be checked. Other temperatures are nearly unchecked, and the cold values can be much lower still, as Si₃N₄'s was at 100 K.", "cautions": ["Some of these results are doubtful; see the notes after them."], "at_300_k_w_per_m_k": 0.839, "along_x_y_and_z_at_300_k_w_per_m_k": [0.857, 0.853, 0.807], "by_temperature_w_per_m_k": {"100 K": 0.427, "150 K": 0.581, "200 K": 0.697, "250 K": 0.78, "300 K": 0.839, "400 K": 0.913, "500 K": 0.953, "600 K": 0.977}, "notes_on_the_results": {"cautions": ["In this cell, some interpolated modes away from Γ are imaginary, and are left out."]}}, "dielectric_response": {"method": "Perturbation theory in r²SCAN+rVV10 by our DFT code, on a shifted 2×2×2 mesh, with the ions' part from the harmonic modes at Γ. One soft mode can dominate that part in a cell.", "known_error": "These weren't themselves checked against measurements. In 356 oxide cells both constants were a median 2% above those of a method in VASP, whose static constant erred by about 25% against measured oxides. That one was 1.6 to 1.8 times too high for five of nine films with much La or Zr, and only 0.4 to 0.6 of the four highest measured constants, those of Nb₂O₅, SrTa₂O₆, LaLuO₃ and a bismuth borate.", "electronic_dielectric_constant": 4.33, "static_dielectric_constant": 21.5, "mean_born_charges_e": {"Hf": 4.99, "La": 4.25, "O": -2.5, "Si": 3.54}}, "run_times": ["r²SCAN+rVV10 relaxation, perturbation theory with a field and Allen–Feldman sums in our DFT code (99 atoms): 847 s on 16 vCPUs (AMD EPYC)."]}